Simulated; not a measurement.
{"step": "Zr(N(CH3)2)4* → Zr(N(CH3)2)3* + N(CH3)2*", "face": "ZrSi₂(021)", "about": "Part of a network of reactions for the thermal atomic layer deposition of ZrSi2 on itself. The slab was cut from the crystal at rev-vdW-DF2's lattice (a = 3.698, b = 14.789, c = 3.674 Å), and is 8.9 Å thick, with its lowest 56% of atoms held and Si outermost. In rev-vdW-DF2 it had the lowest surface energy, by only 2.8%, of 36 endings of 9 low-index faces that aren't polar, each in its smallest cell, at chemical potentials midway between those of the film's equilibria with its two neighbouring solids. In rev-vdW-DF2's tests of this slab with Cl, CO and an adatom, a finer k-mesh than the energies' moved an energy of adsorption by up to 0.02 eV (1.3%), a wider cell (where the site was the same) by 0.03 eV (2.3%), and more held layers by 0.10 eV (7.1%), where the percentages are of those energies' mean size. By rev-vdW-DF2's static energies this ending would take up more Si even at the film's Si-poor limit, so a lone fragment here binds to a face that would probably be partly covered.", "method": "Plane-wave PAW DFT in our DFT code. rev-vdW-DF2 made the structures and vibrations, from starts that learned potentials proposed, and r²SCAN+rVV10, optB88-vdW and RPBE are single points on those structures. optB88-vdW is close kin to rev-vdW-DF2, so their agreement shows little, and RPBE has no dispersion, so it binds large fragments too weakly. A star marks what is adsorbed. Each fragment is alone in its cell on a clean face, where a film that grows is crowded and rough. Energies are electronic, with no zero-point energy unless they say so. The slab is Zr30Si60, with its lowest 50 atoms held, in a cell of 1.53 nm² by 27.5 Å, with a dipole correction. Its k-mesh is 2×2 shifted for structures and 2×2 shifted for energies, which are extrapolated from a Gaussian smearing of 0.2 eV. Each energy had a search for lower electronic states. rev-vdW-DF2's also tested for a magnet, and the other methods have spin only where it found one. Wavenumbers are with the slab held still, so by the reduced mass the stretch of a bond to one of its atoms is too low, by up to about half where that atom is much the lighter. Reactants and products are each at their lowest found, and apart, from runs that aren't among those timed here. For a metal complex that any cycle doses, a whole silane, H2, O2, O3 and N2O, that is only among the forms in which it lands from the gas. Free molecules and solids were relaxed in rev-vdW-DF2 too, in cells and meshes of their own, and each method has one cutoff for them and the slab. Atoms count as bonded within 1.22 times the sum of their covalent radii plus 0.1 Å, and hollows of different stacking aren't told apart.", "search": "The learned potential PET-MAD began 18 scans and 40 guesses with the bonds half made, and refined the lowest, which it also tried at 24 other places. Another learned potential climbed from 32 copies of the lowest tops. DFT tried 4 of the lowest paths, and a lower one may exist. Moves between sites and conformers are taken to be faster than the step. One calculator jumped between all these structures, which is the likely cause of any warning on its trajectory's energy.", "known_errors": ["Against 15 barriers of small molecules on Ru, Rh, Ir and NiAl, derived from measurements (three are those of functionals that match molecular beams, one of them RPBE), the mean absolute error was 0.41 eV (46% of the mean size) in rev-vdW-DF2, 0.50 (55%) in r²SCAN+rVV10, 0.35 (39%) in optB88-vdW and 0.16 (18%) in RPBE. On average rev-vdW-DF2 put the 7 from the gas 0.56 eV (77%) too low, the 5 splittings on the surface 0.29 eV (31%) too low and the 3 recombinations 0.28 eV (22%) too high. In rev-vdW-DF2, 29 differences between them of over 0.2 eV (0.87 on average) were 58% off, and 86% had the right sign. So rev-vdW-DF2 missed our pass mark (0.2 eV and 25%, with differences under 50% off and 85% right in sign). RPBE met it. Trends between faces are barely tested. No measured case had a halogen, a precursor or a large ligand, or was on Mo or a silicide.", "In all 26 whole reactions that were checked against tabulated enthalpies (of metal halides, carbonyls and RuO₄), all four methods put the way from the gaseous precursor to the film too far uphill, by a mean 1.6 to 1.9 eV a molecule (47% to 57% of the mean size). Their spread doesn't show this error, and how it's shared among the steps is unknown.", "A random 162 steps were searched again on PET-MAD alone, about three times as hard and from another seed. In rev-vdW-DF2 its top was over 0.1 eV lower (about 14% of a typical barrier) in 24, and that much higher in 11. Only 10 of the lower ones were converged saddles that lead to the products, and those were at most 0.5 eV lower.", "As a test of the program alone, VASP made r²SCAN+rVV10 single points on the same structures for 1099 steps of smaller fragments without spin. Its barriers differed from our DFT code's by a mean 0.004 eV (0.6% of their mean size), and by at most 0.03."], "outcome": "The top is a saddle that was converged on DFT's forces, with a negative curvature along its mode. DFT relaxations from its two sides gave the structures before and after it. Those could stop at 0.05 eV/Å, so either may be a shelf and no true minimum.", "top_above_the_reactants_eV": {"rev-vdW-DF2": 0.34, "r²SCAN+rVV10": 0.35, "optB88-vdW": 0.33, "RPBE": 0.17, "range": "0.18 eV, 61% of their mean size (0.02 eV without RPBE)"}, "top_above_the_free_molecule_eV": {"rev-vdW-DF2": -1.95, "r²SCAN+rVV10": -2.22, "optB88-vdW": -2.02, "RPBE": 0.47, "range": "2.69 eV, 162% of their mean size (0.27 eV without RPBE)", "signs": "differ, but only by RPBE's"}, "reaction_energy_eV": {"rev-vdW-DF2": -1.02, "r²SCAN+rVV10": -1.01, "optB88-vdW": -0.9, "RPBE": -0.95, "range": "0.12 eV, 12% of their mean size (0.12 eV without RPBE)", "signs": "agree"}, "rates": {"about": "By transition-state theory, at kT/h over the highest in free energy of the top and the two sides, with no tunnelling, diffusion or count of equivalent paths. Where two fragments meet, a constant is per site, and is to be multiplied by both coverages. The adsorbate's atoms vibrate harmonically on a rigid slab, with imaginary modes and those under 50 cm⁻¹ raised to that, which understates the entropy of what is loosely bound.", "°C": [200, 300, 400], "forward": {"rev-vdW-DF2_zero_point_change_to_the_top_eV": -0.03, "rev-vdW-DF2_prefactor_over_the_top_at_300_°C_per_s": "9.5e+12", "log10_rate_constant_per_s": {"rev-vdW-DF2": [9.7, 10.3, 10.7], "r²SCAN+rVV10": [9.5, 10.2, 10.6], "optB88-vdW": [9.7, 10.3, 10.8], "RPBE": [11.5, 11.8, 12.0], "range": [2.0, 1.6, 1.4], "range_without_RPBE": [0.2, 0.1, 0.2]}}, "backward": {"rev-vdW-DF2_zero_point_change_to_the_top_eV": -0.02, "rev-vdW-DF2_prefactor_over_the_top_at_300_°C_per_s": "5.4e+12", "log10_rate_constant_per_s": {"rev-vdW-DF2": [-1.5, 1.0, 2.7], "r²SCAN+rVV10": [-1.6, 0.9, 2.6], "optB88-vdW": [-0.3, 2.0, 3.6], "RPBE": [1.1, 3.1, 4.5], "range": [2.7, 2.2, 1.9], "range_without_RPBE": [1.3, 1.1, 1.0]}}, "from_the_gas": {"about": "Of an ideal gas that is trapped at every collision, and then either leaves or takes this step, on 15 sites a nm².", "collisions_per_site_and_s_at_10_Pa": [4900.0, 4500.0, 4100.0], "log10_chance_per_collision": {"rev-vdW-DF2": [0.0, 0.0, 0.0], "r²SCAN+rVV10": [0.0, 0.0, 0.0], "optB88-vdW": [0.0, 0.0, 0.0], "RPBE": [-16.5, -15.3, -14.5], "range": [16.5, 15.3, 14.5], "range_without_RPBE": [0.0, 0.0, 0.0]}}}, "in_rev-vdW-DF2": {"apart": {"Zr(N(CH3)2)4*": "Zr to 3 Si and 1 Zr; N to 1 Si (×2)", "Zr(N(CH3)2)3*": "Zr to 4 Si and 2 Zr; N to 1 Si (×2)", "N(CH3)2*": "N to 1 Si and 1 Zr"}, "along_the_path": {"before": {"eV_against_the_top_on_the_structures_mesh": -0.27, "parting_Zr1–N33_Å": 2.47, "bonded": "Zr to 1 Si and 1 Zr; N to 1 Si (×2)"}, "top": {"eV_against_the_top_on_the_structures_mesh": 0.0, "parting_Zr1–N33_Å": 3.31, "bonded": "Zr to 2 Si and 1 Zr; N to 1 Si (×2)"}, "after": {"eV_against_the_top_on_the_structures_mesh": -0.77, "parting_Zr1–N33_Å": 4.7, "bonded": "Zr to 2 Si and 2 Zr; N to 1 Si; N to 1 Si and 1 Zr"}}, "at_the_top": {"bonds_to_the_slab_Å": {"Zr1–Si(s)": [2.89, 3.02], "Zr1–Zr(s)": [3.47], "N6–Si(s)": [1.95], "N33–Si(s)": [1.8]}, "own_bonds_Å": {"Zr1–N6": 2.28, "C2–N6": 1.48, "N6–C7": 1.48, "Zr1–N15": 2.08, "C11–N15": 1.46, "N15–C16": 1.46, "Zr1–N24": 2.05, "C20–N24": 1.47, "N24–C25": 1.46, "C29–N33": 1.46, "N33–C34": 1.46}, "bader_charge_e": -0.55, "bader_charges_e": {"Zr1": 2.01, "C2": 0.3, "N6": -1.35, "C7": 0.29, "C11": 0.34, "N15": -1.15, "C16": 0.33, "C20": 0.32, "N24": -1.15, "C25": 0.33, "C29": 0.27, "N33": -1.39, "C34": 0.32}, "work_function_eV": {"clean": 4.93, "with_it": 3.69}, "d_band_centre_of_the_bonded_atoms_when_clean_eV": 1.28, "largest_move_of_a_slab_atom_Å": 0.23, "wavenumbers_cm-1": "36i 41 54 62 72 79 89 98 110 119 127 142 166 170 186 187 200 217 220 244 251 252 260 267 279 288 297 309 316 323 329 332 345 369 425 476 519 522 526 883 918 919 931 1012 1027 1027 1038 1055 1061 1062 1071 1092 1104 1105 1107 1108 1121 1126 1138 1200 1211 1219 1220 1363 1378 1380 1386 1394 1402 1404 1408 1410 1414 1415 1420 1423 1425 1426 1430 1433 1437 1445 1447 1451 1457 1459 1464 2723 2849 2853 2858 2862 2874 2881 2890 2898 2900 2901 2903 2915 2940 2942 2961 2963 2965 2991 2996 3009 3011 3017 3022", "structure_Å": "Zr1 0.00 0.00 1.97; C2 -3.14 -0.14 2.66; H3 -3.07 0.90 2.31; H4 -4.13 -0.54 2.36; H5 -3.09 -0.15 3.76; N6 -2.06 -0.97 2.09; C7 -2.18 -2.33 2.67; H8 -1.45 -3.01 2.20; H9 -3.19 -2.73 2.47; H10 -2.00 -2.30 3.75; C11 1.51 -0.39 4.70; H12 2.55 -0.76 4.86; H13 1.57 0.70 4.58; H14 0.96 -0.62 5.63; N15 0.90 -1.03 3.54; C16 0.94 -2.47 3.69; H17 0.62 -2.98 2.76; H18 1.95 -2.84 3.92; H19 0.27 -2.82 4.51; C20 -0.95 1.57 4.30; H21 -1.04 0.50 4.56; H22 -1.96 2.02 4.35; H23 -0.33 2.05 5.07; N24 -0.37 1.75 2.97; C25 -0.26 3.18 2.70; H26 0.20 3.36 1.72; H27 -1.25 3.67 2.71; H28 0.37 3.67 3.48; C29 3.84 0.69 1.64; H30 4.95 0.67 1.46; H31 3.72 0.86 2.72; H32 3.39 1.55 1.12; N33 3.18 -0.55 1.23; C34 3.66 -1.68 2.02; H35 3.11 -2.59 1.75; H36 4.74 -1.87 1.86; H37 3.50 -1.47 3.09; Zr(s) 0.33 -1.06 -1.31; Si(s) 0.42 1.65 -0.36; Si(s) -2.15 -1.08 0.15; Si(s) 3.02 -0.84 -0.54"}}, "notes": ["Whatever has over nine atoms other than H is in a wider cell than the rest. Each energy is taken against its own cell's clean slab.", "In RPBE the reactant lies above the free molecule at this structure, so that method's rates here mean little."], "run_times": ["a search for a fragment's poses with the learned potential PET-MAD (127 atoms): 3,107 s on 16 vCPUs (Intel Xeon).", "a search for a step's saddles with the learned potential PET-MAD (127 atoms): 1,124 s on 16 vCPUs (Intel Xeon).", "rev-vdW-DF2 search for a saddle and its ends in our DFT code, with the learned potential PET-MAD choosing the steps, 2 runs (127 atoms): 719 to 1,034 s each on 16 vCPUs (AMD EPYC).", "rev-vdW-DF2 relaxation of a slab in our DFT code (90 atoms): 52 s on 16 vCPUs (AMD EPYC).", "rev-vdW-DF2 single point on a slab in our DFT code, with a search for lower electronic states, 3 runs (90 to 127 atoms): 38 to 1,658 s each on 16 vCPUs (AMD EPYC, Intel Xeon).", "r²SCAN+rVV10 single point on a slab in our DFT code, with a search for lower electronic states, 2 runs (90 to 127 atoms): 129 to 704 s each on 16 vCPUs (AMD EPYC, Intel Xeon).", "optB88-vdW single point on a slab in our DFT code, with a search for lower electronic states, 2 runs (90 to 127 atoms): 42 to 84 s each on 16 vCPUs (Intel Xeon).", "RPBE single point on a slab in our DFT code, with a search for lower electronic states, 2 runs (90 to 127 atoms): 38 to 39 s each on 16 vCPUs (AMD EPYC).", "searches for saddles and their ends with a learned potential, and not DFT (127 atoms): 31 s on one shared H100.", "rev-vdW-DF2 force constants of an adsorbate by finite differences in our DFT code, 7 runs (127 atoms): 512 to 3,155 s each on 16 vCPUs (AMD EPYC, Intel Xeon)."]}